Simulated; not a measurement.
{"formula": "CoMnV4O12", "space_group": "P1", "property": "surface energy and band edges", "of": {"face": "(0 1 -1)", "terminations": ["2 O, with MnV2O2 at 1.61 Å beneath it as cut", "2 O, with CoV2 at 1.57 Å beneath it as cut"]}, "method": {"name": "r²SCAN+U (U = 2.3 eV on Co, 1.7 eV on Mn and 1 eV on V) on a slab, with HSE06 for the band edges that are marked so", "program": "dft", "known_error": "Magnets with a gap are untested, and on ten faces of other crystals ionisation energies were on average 0.8 eV too low in r²SCAN and 0.4 eV off in HSE06, and up to 1.7 and 1.1 too low. No slab in those tests had a U."}, "notes": ["The slab was started in the crystal's magnetic order, and no other was tried at the face.", "The band edges are the crystal's own, and leave out the face's states in the gap, which either side may hold.", "The moments are sizes, for each element's outermost atoms, however deep those lie. Each is within a sphere whose radius is about 0.4 of its atom's shortest bond, so a change in that bond at the face changes the value by that alone.", "The cut isn't flat, but goes round some atoms.", "The cut breaks 3.7 Co–O (2.04 to 2.05 Å) and 3.7 Mn–O (2.08 Å) bonds per nm², for the two new faces together.", "The slab's two sides differ, so its energy and stress are their means, and any pair of numbers is in the order of the terminations.", "The slab is bare and stoichiometric. A learned potential (PET-OMat) chose its cut and starting positions, from which r²SCAN+U relaxed it, with its middle held. A reconstruction may have been missed.", "The remaining notes are on the crystal's structure and ground state.", "In our tests on oxides, the gap in r²SCAN with a U missed measured ones by 0.5 eV on average, and was about as often too wide as too narrow.", "r²SCAN+U can choose the wrong magnetic order, or give one to a crystal that really has none.", "With a U, an order of the d orbitals can distort a crystal far more than it really does."], "caution": "Some of these results are doubtful; see the notes after them.", "values": {"mean_surface_energy_J_per_m2": 0.51, "ionisation_energy_eV": [7.51, 7.67], "electron_affinity_eV": [5.65, 5.8], "ionisation_energy_hse06_eV": [8.05, 8.2], "electron_affinity_hse06_eV": [5.29, 5.44], "filled_surface_states_above_valence_top_eV": 0.12, "mean_tensile_surface_stress_averaged_over_directions_N_per_m": -0.8, "outer_atoms_move_out_from_slab_middle_A": [{"O": 0.04}, {"O": 0.04}], "moment_within_spheres_of_topmost_atoms_μB": [{"Mn": 4.02, "Co": 2.6}, {"Mn": 4.12, "Co": 2.5}], "their_moment_within_spheres_in_the_crystal_μB": [{"Mn": 4.1, "Co": 2.6}, {"Mn": 4.1, "Co": 2.6}]}, "structure": {"cell": {"a": 5.811, "b": 6.754, "c": 6.766, "alpha": 83.77, "beta": 74.69, "gamma": 74.46}, "sites": [["Co", "1a", 0, 0, 0], ["Mn", "1a", 0.4983, 0.1739, 0.826], ["V", "1a", 0.0076, 0.8804, 0.5231], ["V", "1a", 0.4955, 0.2932, 0.299], ["V", "1a", 0.504, 0.7016, 0.7037], ["V", "1a", 0.99, 0.4761, 0.1225], ["O", "1a", 0.0271, 0.9981, 0.2952], ["O", "1a", 0.1014, 0.286, 0.954], ["O", "1a", 0.2002, 0.4391, 0.2785], ["O", "1a", 0.3021, 0.731, 0.5419], ["O", "1a", 0.381, 0.892, 0.8718], ["O", "1a", 0.474, 0.1716, 0.5248], ["O", "1a", 0.5255, 0.475, 0.8242], ["O", "1a", 0.6161, 0.1259, 0.1079], ["O", "1a", 0.6972, 0.4545, 0.271], ["O", "1a", 0.7994, 0.7225, 0.5608], ["O", "1a", 0.8984, 0.0475, 0.7138], ["O", "1a", 0.9659, 0.7053, 0.0066]], "relaxed_in": "r²SCAN+U (U = 2.3 eV on Co, 1.7 eV on Mn and 1 eV on V)", "starting_structure": "a calculated one from the Materials Project", "slab": {"atoms": 90, "thickness_A": 22.6, "surface_cell": {"a": 5.81, "b": 9.66, "gamma": 103.3}}}, "ground_state": {"method": "r²SCAN+U", "program": "dft", "energy_above_hull_meV_per_atom": 0, "magnetic_order": "ferromagnetic"}, "notes_on_the_results": {"notes": ["In HSE06 the crystal and the slab may have their open shells in different states, so its band edges are less sure.", "In the slab's middle, the orbitals that have a U started from the crystal's own filling. Near its faces they went on from a thinner slab's, which had started from that too. The free atoms were slightly shaken. Some or all of the outer Co ions ended in another filling than the crystal's. The outer ions' other fillings weren't searched, and one may lie lower.", "The remaining notes are on the crystal's structure and ground state.", "The crystal's structure is within 0.1 Å of space group C2.", "The crystal's relaxation began in space group C2 with 18 atoms in the primitive cell, and didn't keep that symmetry."]}, "run_times": {"this_property": ["The learned potential PET-OMat, first guess at the structure, which DFT may not use (18 atoms): 11 s on 4 vCPUs (AMD EPYC).", "The learned potential PET-OMat, screening and relaxations of candidate slabs, 3 runs (at most 96 atoms): from 73 s (1 face) to 5.9 min (13 faces) on 16 vCPUs, summing to 8.5 min.", "r²SCAN+U single point, 15 runs (spin-polarised): from 24 s (18 atoms, 48 k-points) to 15 min (90 atoms, 12 k-points, cell with vacuum) on 16 vCPUs, summing to 37 min.", "r²SCAN+U relaxation in a fixed cell, 9 runs (spin-polarised): from 35 s (18 atoms, 72 k-points, 5 steps) to 6.5 min (90 atoms, 6 k-points, cell with vacuum, 10 steps) on 16 vCPUs, summing to 23 min.", "r²SCAN+U single point with band energies, 4 runs (spin-polarised): from 9 s (18 atoms, 36 k-points, bands at 1 k-point) to 10 min (90 atoms, 12 k-points, bands at 22 k-points, cell with vacuum) on 16 vCPUs, summing to 20 min.", "HSE06 single point with band energies (18 atoms, 36 k-points, bands at 5 k-points, spin-polarised): 3.2 min on 16 vCPUs (Intel Xeon).", "HSE06 single point, 3 runs (6 k-points, spin-polarised, cell with vacuum): from 42 min (36 atoms) to 2.9 h (54 atoms) on 16 vCPUs (Intel Xeon), summing to 5.5 h.", "Together these used 112 vCPU-hours.", "These runs were for 3 cuts of its faces together."]}}